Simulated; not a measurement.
{"formula": "MnThSe3", "space_group": "Cmcm", "property": "electric field gradients and quadrupole couplings", "method": {"name": "r²SCAN", "program": "dft", "known_error": "In our tests on 74 crystals, none a known magnet or with a U, 83 quadrupole couplings lay typically 10% from the measured ones, but small ones can be far off, and in four salts with nearly degenerate d orbitals Fe's Mössbauer splittings were mostly 1.6 to 3 times too large."}, "notes": ["The gradients are for atoms at rest. Vzz is the tensor's principal value of largest size. A coupling is the size of eQVzz/h, for the isotope's tabulated quadrupole moment Q (Stone, IAEA, INDC(NDS)-0833, 2021). A site's number counts its element's sites in the structure's order.", "Spin–orbit coupling is left out, which can move the gradients at and beside Th. In our tests it moved some heavy elements' by next to nothing, and Bi's in Bi₂Se₃ by over half.", "We haven't compared a gradient at Th with measurement, so the known error doesn't cover it.", "The gradients are those of the magnetic state, whose order, uneven filling of the orbitals or slight distortion can give a site a gradient or an asymmetry that the structure's symmetry forbids. Where it makes a site's atoms differ, the largest is given. An NQR line leaves out the hyperfine field of that order, which would split it.", "The remaining notes are on the crystal's structure and ground state.", "A non-collinear magnetic order, of which none was calculated, may be lower.", "r²SCAN can choose the wrong magnetic order, or give one to a crystal that really has none."], "caution": "The crystal's structure or ground state is in some doubt; see the notes after the results.", "structure": {"cell": {"a": 4.056, "b": 12.742, "c": 9.34}, "sites": [["Mn", "4a", 0, 0, 0], ["Th", "4c", 0, 0.2502, 0.25], ["Se", "4c", 0, 0.9177, 0.25], ["Se", "8f", 0, 0.3566, 0.5586]], "relaxed_in": "r²SCAN", "starting_structure": "a measured one from the Crystallography Open Database"}, "values": {"sites": {"Mn": {"Vzz_1e21_V_per_m2": -4.91, "asymmetry": 0.11, "Vzz_axis": "towards a neighbouring Se", "isotope": "55Mn", "quadrupole_coupling_size_MHz": 39.2, "highest_NQR_line_MHz": 11.7}, "Th": {"Vzz_1e21_V_per_m2": -17.3, "asymmetry": 0.52, "isotope": "229Th", "quadrupole_coupling_size_MHz": 1302, "highest_NQR_line_MHz": 373}, "Se1": {"Vzz_1e21_V_per_m2": -4.63, "asymmetry": 0.47}, "Se2": {"Vzz_1e21_V_per_m2": -5.42, "asymmetry": 0.31}}}, "ground_state": {"method": "r²SCAN", "program": "dft", "energy_above_hull_meV_per_atom": 6, "magnetic_order": "antiferromagnetic"}, "notes_on_the_results": {"notes": ["Among the atoms of Mn, Vzz lies along 2 different directions.", "By Löwdin's projections, Mn's d orbitals hold 5.35 electrons, and dxy + dx²−y² − (dxz + dyz)/2 − dz² is −0.06, with z along the axis of Vzz. These counts move charge from anions to cations, so they compare only between sites with like neighbours, and to about 0.03 electron. A positive imbalance makes Vzz more positive, but uneven p orbitals, which aren't counted, often outweigh it.", "The remaining notes are on the crystal's structure and ground state.", "Without a U, the gap in r²SCAN of a compound with moments on an open d shell can be several times too narrow."]}, "run_times": {"this_property": ["r²SCAN single point with electric field gradients (20 atoms, 80 k-points, spin-polarised): 36 s on 16 vCPUs (AMD EPYC).", "r²SCAN single point (20 atoms, 80 k-points, spin-polarised): 51 s on 16 vCPUs (AMD EPYC).", "Together these used 23 vCPU-minutes."]}}